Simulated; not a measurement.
{"formula": "YAc(AsO4)2", "space_group": "I-4", "property": "refractive index and optical absorption", "method": {"name": "r²SCAN by independent particles, moved to HSE06's gap, without excitons, local fields, phonons or spin–orbit coupling", "program": "dft", "known_error": "In our tests on 54 crystals with direct gaps over 1.2 eV, it missed the refractive index measured below the gap by 3% on average, while Abbe numbers were about a quarter too high, and absorption near the edge was often only half the measured."}, "notes": ["The remaining notes are on the crystal's structure and ground state.", "The gap in r²SCAN is typically 20 to 30% too narrow, by our tests."], "caution": "Some of these results are doubtful; see the notes after them.", "structure": {"cell": {"a": 5.148, "c": 11.781}, "sites": [["Y", "2a", 0, 0, 0], ["Ac", "2c", 0, 0.5, 0.25], ["As", "2b", 0, 0, 0.5], ["As", "2d", 0, 0.5, 0.75], ["O", "8g", 0.1178, 0.2524, 0.8301], ["O", "8g", 0.1468, 0.7552, 0.4281]], "relaxed_in": "r²SCAN", "starting_structure": "a calculated one from the Alexandria database"}, "values": {"refractive_index_at_long_wavelengths": 1.86, "electronic_permittivity": 3.45, "refractive_index_at_589_nm": 1.88, "refractive_index_at_589_nm_by_polarisation": {"across c": 1.89, "along c": 1.86}, "birefringence_at_long_wavelengths": 0.022, "birefringence_at_589_nm": 0.024, "abbe_number": 55, "onset_of_direct_absorption_at_1_per_μm_eV": 5.98, "onset_above_band_gap_eV": 0.11, "onset_of_direct_absorption_at_10_per_μm_eV": 6.6, "direct_absorption_at_589_nm_per_μm": 0, "efficiency_of_an_ideal_solar_cell_0.5_μm_thick_by_direct_absorption_percent": 0.0}, "ground_state": {"method": "r²SCAN", "program": "dft", "energy_above_hull_meV_per_atom": 56, "magnetic_order": "none"}, "notes_on_the_results": {"notes": ["Every transition is moved up by 1.18 eV, which makes the least direct gap 5.87 eV, as in HSE06. That is also its band gap.", "The transition across r²SCAN's least direct gap, at Γ, is allowed: its Kane energy 2|p|²/m is 1.62 eV, as a mean over polarisations (2.4 across c and 0.00 along c). That is summed over the 2 transitions within about 0.03 eV of the lowest.", "Some polarisation reaches 1 per μm at 5.91 eV, and at 6.27 eV all of them do, a spread of 0.35 eV. By axis, it is first reached at 5.91 eV across c and 6.27 eV along c.", "Up to 13 eV, the mean ε₂, smoothed by 0.1 eV, has a peak of 5.3 at 11.7 eV.", "Spin–orbit coupling, which is left out, narrows the least direct gap by 0.08 eV, and may move the onsets by as much.", "The onsets share the error of HSE06's gap. In our tests on crystals other than halides to which it gave 4 to 6 eV, HSE06 missed 14 measured band gaps by 0.4 eV on average, nearly always too narrow, and 28 edges of absorption by as much, either way."]}, "run_times": {"this_property": ["HSE06 single point with band energies (12 atoms, 32 k-points, bands at 4 k-points): 10 s on 16 vCPUs (AMD EPYC).", "r²SCAN single point with independent-particle optics, 2 runs (12 atoms, 128 k-points): 28 s (1 k-point for the optics, 40 empty bands) and 9.4 min (52 empty bands, k·p interpolation between the k-points) on 4 vCPUs (Intel Xeon).", "Together these used 42 vCPU-minutes."]}}